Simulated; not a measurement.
{"formula": "YWB3", "space_group": "P2_1/m", "property": "optical response and colour of a metal", "method": {"name": "r²SCAN", "program": "dft", "known_error": "In our tests on 21 metals, its reflectance near 633 nm missed the measured one by 4 percentage points in the median, but by 19 to 28 in copper, TiN and AuAl₂, and in an earlier test by 38 in VN."}, "notes": ["The spectrum is that of independent particles, without local fields or spin–orbit coupling. The free electrons' damping isn't calculated, but taken as 0.1 eV. The transitions between bands are smeared by 0.1 eV, and their lifetimes, which would smooth peaks and dips, are left out.", "A reflectance is a flat surface's at normal incidence, and the colour is that of its mirror reflection in daylight. They and ε are means over polarisations. The film is free-standing and has that mean ε, and the sunlight is AM1.5G. The sphere is far smaller than the wavelength, and a value for a range is a mean over photon energy.", "The lowest plasmon is taken as the first energy at which ε₁ rises through zero with an ε₂ under 2, or under 5 if that zero is sharp. The strongest peak of energy loss can lie far higher. Over 8 eV ε₁ often grazes zero, so the plasmon can be many eV wide, and another zero could have counted. Its energy hasn't been tested against measurement."], "structure": {"cell": {"a": 5.438, "b": 3.159, "c": 6.831, "beta": 102.42}, "sites": [["Y", "2e", 0.1729, 0.25, 0.2078], ["W", "2e", 0.313, 0.25, 0.7195], ["B", "2e", 0.5847, 0.25, 0.0255], ["B", "2e", 0.5877, 0.25, 0.5052], ["B", "2e", 0.9166, 0.25, 0.5072]], "relaxed_in": "r²SCAN", "starting_structure": "a calculated one, made by putting other elements into a structure from the Materials Project or the Crystallography Open Database and relaxing it with the learned potential PET-OMat"}, "values": {"unscreened_plasma_energy_of_free_electrons_eV": 3.71, "least_unscreened_plasma_energy_over_polarisations_eV": 3.45, "polarisation_of_plasmon_and_onset": "in the direction in which the crystal conducts best", "lowest_plasmon_eV": 20.01, "interband_onset_eV": null, "reflectance_percent": {"450 nm": 46, "550 nm": 47, "633 nm": 49, "650 nm": 50}, "permittivity_at_633_nm": {"ε1": 2.1, "ε2": 17}, "interband_ε2": {"0.5 eV": 43, "0.75 eV": 35, "1 eV": 31, "1.25 eV": 27, "1.5 eV": 22, "2 eV": 17, "3 eV": 11, "5 eV": 9.6}, "colour_CIELAB": {"L*": 74, "a*": 1, "b*": 2, "C*": 2}, "sunlight_absorbed_by_an_opaque_piece_percent": 47, "daylight_through_a_10_nm_film_percent": 28, "width_of_hyperbolic_range_eV": 0.0, "absorption_of_a_small_sphere_in_water_um2_per_um3": {"400 to 700 nm": 15, "700 to 1350 nm": 5.7}, "mean_interband_ε2_from_800_to_2500_nm": 31}, "ground_state": {"method": "r²SCAN", "program": "dft", "energy_above_hull_meV_per_atom": 0, "magnetic_order": "none"}, "notes_on_the_results": {"notes": ["The free electrons' plasma energy is 3.71 eV (4.1 at 28° from c, 3.5 at 16° from a and 3.5 along b). The plasmon is given for light polarised in the direction in which the crystal conducts best. That polarisation's ε₁ first rises through zero at 2.14 eV, but with an ε₂ of 18 that is too damped to count as a plasmon. The lowest zero that is sharp, or has little loss, is the plasmon at 20.01 eV.", "For light polarised in the direction in which the crystal conducts best, the ε₂ of the transitions between bands is already over 1 at 0.3 eV, the lowest energy that is looked at, so no onset is given. A clear window, in which it stays under 1 just above the plasmon, is looked for only where the plasmon lies under 5 eV.", "At 633 nm, by axis, ε is −0.99 + 20i nearly perpendicular to the ab plane, 2.6 + 17i at 8° from a and 4.7 + 14i along b. Depending on the polarisation, the reflectance runs from 44 to 55%, a contrast of 11 points.", "The absorption of a small sphere of it in water has no strong, clear peak between 0.5 and 5 eV, but rises to 46 μm² per μm³ by 5 eV. The sphere's plasmon needs ε₁ near −3.5 and a small ε₂.", "From 0.65 eV to 2.94 eV, ε₁ is negative for one polarisation and positive for another, and that is the widest of several such stretches. But to count as hyperbolic it has to be larger in size than ε₂ in both, and no such range is 0.05 eV wide. Within that stretch it comes nearest at 0.84 eV, where ε is −13 + 45i at 39° from c and 11 + 30i at 27° from a."]}, "run_times": {"this_property": ["r²SCAN single point with independent-particle optics (10 atoms, 504 k-points, 58 empty bands): 28 min on 4 vCPUs (AMD EPYC)."]}}